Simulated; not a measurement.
{"formula": "SnO", "space_group": "Pca2_1", "property": "surface energy and band edges", "of": {"face": "(0 1 0)", "termination": "Sn, with O at 0.72 Å beneath it as cut"}, "method": {"name": "r²SCAN+rVV10 on a slab, with HSE06 for the band edges that are marked so", "program": "dft", "known_error": "In our tests on ten faces, ionisation energies were on average 0.4 eV off in HSE06 and 0.8 in r²SCAN, and up to 1.1 and 1.7 too low (MgO), and seven faces' affinities 0.3 and 0.4 eV off on average, and up to 0.9 and 1.2; the surface energy is untested."}, "notes": ["Layers, chains or molecules can stay where the learned potential left them, with forces under the limit, so the outer atoms' moves are unsure.", "The cut breaks no bond between nearest neighbours.", "The slab is bare and stoichiometric. A learned potential (PET-OMat) chose its cut and starting positions, from which r²SCAN+rVV10 relaxed it, with its middle held. A reconstruction may have been missed.", "The values leave out spin–orbit coupling.", "The remaining notes are on the crystal's structure and ground state.", "The gap in r²SCAN+rVV10 is typically 20 to 30% too narrow, by our tests."], "caution": "The crystal's structure or ground state is in some doubt; see the notes after the results.", "values": {"surface_energy_J_per_m2": 0.2, "cleavage_energy_meV_per_A2": 25.0, "ionisation_energy_eV": 5.0, "electron_affinity_eV": 3.14, "ionisation_energy_hse06_eV": 5.17, "electron_affinity_hse06_eV": 2.91, "gap_at_face_eV": 1.87, "tensile_surface_stress_averaged_over_directions_N_per_m": -0.1, "outer_atoms_move_out_from_slab_middle_A": {"Sn": 0.02}}, "measured": ["Measured on SnO (P4/nmm): electron affinity 3.8 eV (printed film about 4 nm thick, UPS).", "Measured on SnO (P4/nmm): ionisation energy 4.65 eV (film, p-type, measured in air, photoelectron spectroscopy in air)."], "structure": {"cell": {"a": 5.343, "b": 5.617, "c": 5.07}, "sites": [["Sn", "4a", 0.0211, 0.2296, 0], ["O", "4a", 0.1267, 0.1008, 0.3729]], "relaxed_in": "r²SCAN+rVV10", "starting_structure": "a calculated one from the Alexandria database", "slab": {"atoms": 32, "thickness_A": 22.5, "surface_cell": {"a": 5.07, "b": 5.34, "gamma": 90.0}}}, "ground_state": {"method": "r²SCAN+rVV10", "program": "dft", "energy_above_hull_meV_per_atom": 59, "magnetic_order": "none"}, "notes_on_the_results": {"notes": ["The remaining notes are on the crystal's structure and ground state.", "Another structure of this formula, a measured one (COD 1100021) in space group P4/nmm, lies 20 meV per atom below the crystal."]}, "run_times": {"this_property": ["The learned potential PET-OMat, first guess at the structure, which DFT may not use (8 atoms): 8 s on 4 vCPUs (AMD EPYC).", "The learned potential PET-OMat, screening and relaxations of candidate slabs (at most 128 atoms, 13 faces): 4.4 min on 16 vCPUs (AMD EPYC).", "r²SCAN+rVV10 relaxation in a fixed cell, 2 runs (12 k-points, cell with vacuum): 7 s (24 atoms, 4 steps) and 20 s (32 atoms, 3 steps) on 16 vCPUs.", "r²SCAN+rVV10 single point, 4 runs: from 15 s (8 atoms, 80 k-points) to 67 s (32 atoms, 16 k-points, cell with vacuum) on 4 vCPUs (Intel Xeon), summing to 2.5 min.", "r²SCAN+rVV10 single point with band energies (32 atoms, 16 k-points, bands at 28 k-points, cell with vacuum): 41 s on 16 vCPUs (Intel Xeon).", "r²SCAN+rVV10 single point with band energies (8 atoms, 54 k-points, bands at 1 k-point): 12 s on 4 vCPUs (Intel Xeon).", "HSE06 single point with band energies (8 atoms, 54 k-points, bands at 6 k-points): 27 s on 16 vCPUs (AMD EPYC).", "HSE06 single point (24 atoms, 9 k-points, cell with vacuum): 41 s on 16 vCPUs (Intel Xeon).", "Together these used 2.0 vCPU-hours."]}}